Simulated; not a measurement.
{"formula": "Sc5PtAl4", "space_group": "P4/mmm", "property": "orbital make-up of the electronic states", "method": {"name": "r²SCAN, with Löwdin's projections of the states", "program": "our DFT code", "known_error": "In our tests on 61 crystals, our DFT code and VASP agreed within 0.05 eV on a centre and 1 point on a share nine times in ten, but another choice of orbitals often changes a share by 10 to 60% of itself, and typically moves a centre by 0.1 eV, or by 0.3 for an early metal's d and 0.7 for a metal's p."}, "notes": ["Our DFT code projects the states on free atoms' orbitals, made orthogonal by Löwdin's method, and our own script averages over energy, so counts and shares are approximate.", "A shell's centre is the mean energy of the middle 80% of its filled states, over all its element's atoms, and its marks are the means around their 10% and 90% points. Its count includes its share of the bonds, so a formally empty shell has one too.", "Energies are from the Fermi level, and states are counted down to −12 eV, or −17 for Sc 3d and Al 3p. A shell may have gaps between its marks, so its centre is a mean and needn't be a level. Weight in a distant band can pull a mark far out, and the centre too.", "Densities of states are of both spins, and are converged to about 5%, except beside narrow peaks and in dips. Those at the Fermi level are averaged over about 0.1 eV, so beside a steep edge they take in its tail.", "The rest of the states lies in shells that aren't named, such as most elements' outer s, or in no orbital, as between the atoms. Most metals' empty p shells aren't projected on, so their neighbours' counts and shares take in part of that weight.", "The d shell of Sc is wide enough to take in part of the neighbours' states, so its weight in the filled states and at the Fermi level can be too high.", "These states are calculated without spin–orbit coupling, which would split Pt 5d."], "structure": {"cell": {"a": 3.383, "c": 16.485}, "sites": [["Sc", "1a", 0, 0, 0], ["Sc", "2g", 0, 0, 0.2034], ["Sc", "2g", 0, 0, 0.407], ["Pt", "1d", 0.5, 0.5, 0.5], ["Al", "2h", 0.5, 0.5, 0.1017], ["Al", "2h", 0.5, 0.5, 0.3046]], "relaxed_in": "r²SCAN", "starting_structure": "a calculated one from the Alexandria database"}, "values": {"filled_shells": {"Sc 3d": {"electrons_per_atom": 1.9, "centre_eV": -2.14, "lower_mark_eV": -5.0, "upper_mark_eV": -0.4}, "Pt 5d": {"electrons_per_atom": 9.0, "centre_eV": -3.91, "lower_mark_eV": -4.9, "upper_mark_eV": -2.5}, "Al 3p": {"electrons_per_atom": 2.4, "centre_eV": -2.75, "lower_mark_eV": -5.9, "upper_mark_eV": -1.0}}, "states_at_the_fermi_level_per_eV_per_atom": 0.38, "mean_states_per_eV_per_atom_in_ranges_from_the_fermi_level": {"−1.5 to 0 eV": 0.46, "−0.3 to 0 eV": 0.39, "0 to 0.3 eV": 0.41, "0 to 1.5 eV": 1.09}, "shares_at_the_fermi_level_percent": {"Sc 3d": 65, "Al 3p": 14, "Pt 5d": 6, "the rest": 16}, "states_at_the_fermi_level_per_eV_per_atom_of_its_element": {"Sc 3d": 0.49, "Pt 5d": 0.23, "Al 3p": 0.13}}, "ground_state": {"method": "r²SCAN", "program": "our DFT code", "energy_above_hull_meV_per_atom": 32, "magnetic_order": "none"}, "notes_on_the_results": {"notes": ["Within 1.5 eV of the Fermi level the density of states, per eV and atom and averaged over about 0.1 eV, is highest (1.62) at +1.45 eV. Within 1.5 eV of the Fermi level it is lowest (0.35) at −0.25 eV."]}, "run_times": {"this_property": ["Our DFT code, r²SCAN single point with density of states (10 atoms, 363 k-points, 1,444-point k-mesh for the density of states): 14 s on 16 vCPUs (AMD EPYC)."]}}